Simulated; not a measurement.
{"formula": "Fe3Sn2", "space_group": "R-3m", "property": "plasma frequency and Fermi velocity", "method": {"name": "r²SCAN", "program": "The DFT code and BoltzTraP2 26.3.1", "known_error": "In our tests on 28 metals, its plasma frequencies missed the measured ones by 13% in the median and were mostly too high, most of all in the magnets Fe and FeSn, at 1.7 and 2.6 times the measured."}, "notes": ["BoltzTraP2 interpolated the bands from 1117 irreducible k-points. The sums over the Fermi surface are at 300 K, without spin–orbit coupling. The plasma frequency is Drude's, unscreened. All electrons are taken to have one mean free path λ, which isn't calculated. Correlations that make electrons heavier are left out.", "These are the figures of the magnetic order that is given, and can change much with that order.", "The remaining notes are on the crystal's structure and ground state.", "r²SCAN puts the magnetic metals Cr, Fe and Co too low in energy beside many of their compounds, so one that has been made can seem unstable, most of all where that element is among its competing phases. r²SCAN puts grey tin, the reference for Sn, about 0.1 eV per atom too far below white tin, the metal (against the real difference in Mehl et al., arXiv:2010.07168). So a metal's formation energy can be about 0.1 eV too high for each Sn atom, as our fit to measured intermetallics also finds, with a wide scatter. That changes its energy above the hull only where elemental Sn is a competing phase.", "r²SCAN can give a metal moments that are too large, or that the real one lacks, and can choose the wrong order."], "caution": "The crystal's structure or ground state is in some doubt; see the notes after the results.", "structure": {"cell": {"a": 5.326, "c": 20.006}, "sites": [["Fe", "18h", 0.1598, 0.8402, 0.4469], ["Sn", "6c", 0, 0, 0.1043], ["Sn", "6c", 0, 0, 0.3303]], "relaxed_in": "r²SCAN", "starting_structure": "a calculated one from the Materials Project"}, "values": {"plasma_frequency_eV": 3.9, "rms_fermi_velocity_1e5_m_per_s": 4.32, "resistivity_times_mean_free_path_1e-16_ohm_m2": 17.1, "lowest_plasma_frequency_eV": 3.53, "highest_plasma_frequency_eV": 4.07, "resistivity_times_mean_free_path_along_best_axis_1e-16_ohm_m2": 15.4, "resistivity_times_mean_free_path_along_worst_axis_1e-16_ohm_m2": 22.3, "spin_polarisation_of_current_percent": 75}, "ground_state": {"method": "r²SCAN", "program": "dft", "energy_above_hull_meV_per_atom": 70, "magnetic_order": "ferromagnetic"}, "notes_on_the_results": {"notes": ["The plasma frequency is 4.07 eV in the ab plane and 3.53 along c, with a root mean square of 3.90.", "The resistivity times λ is 15.4 × 10⁻¹⁶ Ω m² in the ab plane and 22.3 along c, with a harmonic mean of 17.1.", "The mean plasma frequency is 3.65 eV for the majority spin and 1.38 eV for the minority spin, which add in squares. In these sums the two spins have 0.20 and 0.31 states per eV and atom, with root-mean-square velocities of 6.39 and 1.98 × 10⁵ m/s. With one relaxation time, the current's spin polarisation is 75%, in favour of the majority spin.", "The remaining notes are on the crystal's structure and ground state.", "Learned potentials relaxed some other structures of this formula and put them higher, and DFT didn't calculate them, so one may still be lower."]}, "run_times": {"this_property": ["r²SCAN single point with band energies, 9 runs (10 atoms, 784 k-points, spin-polarised): from 31 s (bands at 165 k-points) to 93 s (bands at 320 k-points) on 16 vCPUs, summing to 9.2 min.", "BoltzTraP2, band interpolation and Boltzmann transport, 4 runs (10 atoms, 11 bands): from 12 s (58 irreducible k-points) to 21 s (1,117 irreducible k-points) on 4 vCPUs (Intel Xeon), summing to 69 s.", "Together these used 2.5 vCPU-hours."]}}